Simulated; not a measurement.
{"formula": "Co2CrS4", "space_group": "Imma", "property": "magnetic ground state among collinear orders", "method": {"name": "r²SCAN", "program": "dft", "known_error": "On insulators without a U in our tests, it told rightly whether a magnet has a net moment or is an antiferromagnet in 124 of 135, missed measured ordered moments by 0.4 μB on average, and gave an order to 9 of 22 that really have none. Its competing phases and elements may have used any of our builds. Put on one zero, their energies agreed within 0.13 meV per atom in nine of ten, but about one magnetic run in fifty ended in another state."}, "notes": ["The moments are spins alone, and a site's is that within a sphere whose radius is about 0.4 of its atom's shortest bond.", "A label such as Co2 counts that element's sites, in the structure's order.", "r²SCAN's large moments can open a gap in a chalcogenide or pnictide of Fe, Co or Ni that is really a metal, as FeSe is, though a real gap may also be over twice as wide."], "caution": "Some of these results are doubtful; see the notes after them.", "values": {"magnetic_order": "antiferromagnetic", "kind_of_order_is_decided_in_this_method": true, "net_moment_μB_per_formula_unit": 0.0, "site_moments_μB": {"Co2": [2.18, -2.18], "Cr": [2.64, -2.64], "S1": [0.09, -0.09]}, "list_of_orders": [{"order": "the ground state's order (spins opposed in none of the Cr–Cr pairs at 3.44 Å, 2/3 of the Co2–Cr pairs at 4.03 Å and half of the Co2–Co2 pairs at 4.21 Å)", "energy_meV_per_magnetic_atom": -67}, {"order": "spins opposed in half of the Cr–Cr pairs at 3.44 Å, 7/12 of the Co2–Cr pairs at 4.03 Å and 3/4 of the Co2–Co2 pairs at 4.21 Å", "energy_meV_per_magnetic_atom": -61}, {"order": "spins opposed in none of the Cr–Cr pairs at 3.44 Å, half of the Co2–Cr pairs at 4.03 Å and all of the Co2–Co2 pairs at 4.21 Å", "energy_meV_per_magnetic_atom": -58}, {"order": "spins opposed in all of the Cr–Cr pairs at 3.44 Å, half of the Co2–Cr pairs at 4.03 Å and half of the Co2–Co2 pairs at 4.21 Å", "energy_meV_per_magnetic_atom": -58}, {"order": "parallel spins", "energy_meV_per_magnetic_atom": 0}]}, "structure": {"cell": {"a": 6.831, "b": 6.86, "c": 9.707}, "sites": [["Co", "4a", 0, 0, 0], ["Co", "4e", 0, 0.25, 0.6251], ["Cr", "4c", 0.25, 0.25, 0.25], ["S", "8h", 0, 0.0123, 0.2355], ["S", "8i", 0.2231, 0.25, 1.0045]], "relaxed_in": "r²SCAN", "starting_structure": "a calculated one from the Alexandria database"}, "ground_state": {"method": "r²SCAN", "program": "dft", "energy_above_hull_meV_per_atom": 35}, "notes_on_the_results": {"notes": ["By their coarse meshes of k-points, the list's energies can be several meV off.", "Spins are parallel out to 3.42 Å, and opposed in 2/3 of the Co2–Cr pairs at 4.02 Å and in none of the Co2–Co2 pairs at 4.19 Å. The spins form alternating (010) layers, 3.4 Å apart.", "This is the lowest state found from 19 collinear starts. The list's distances and energies, per magnetic atom, are from rougher runs with fewer k-points, on the structure relaxed from parallel spins. With the two compared states relaxed and with the full k-points, this state lies 70 meV per magnetic atom below parallel spins. The list leaves out further states, from −57 up. The atoms that count as magnetic here are half of the Co and all of the Cr."]}}